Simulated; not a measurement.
{"material": "amorphous Zr₆₄Ti₈Nb₆Te₂₂ oxide", "nominal_atomic_percent": {"Nb": 1.98, "O": 67.0, "Te": 7.26, "Ti": 2.64, "Zr": 21.12}, "how_its_cells_were_made": "The learned potential PET-MAD-S 1.6 cooled 6 melts of about 100 atoms (starting temperature 3400 to 3900 K) at 74 to 87 K/ps, with its pressure corrected to DFT's, to 45% of their starting temperature, and then to 300 K in a few ps. VASP, in r²SCAN+rVV10 without spin, then relaxed each glass's atoms and volume at 0 K. Springs kept the hot anions from pairing. So fast a quench leaves more disorder than a real glass has, and the composition may really crystallise or unmix.", "cell": "Number 2 of 6. One cell's values scatter about the glass's.", "atoms_in_the_cell": {"Nb": 2, "O": 67, "Te": 8, "Ti": 2, "Zr": 21}, "structure": {"method": "A learned potential's quench, last relaxed in r²SCAN+rVV10 by our DFT code.", "cubic_cell_side_angstrom": 11.143, "positions_angstrom": {"Nb": [[2.65, 4.06, 4.21], [2.05, 2.81, 0.85]], "O": [[2.32, 9.95, 0.15], [1.72, 0.88, 1.43], [3.3, 2.65, 10.67], [7.93, 0.65, 6.28], [0.41, 2.7, 7.84], [3.22, 6.83, 9.66], [5.7, 5.86, 9.04], [7.79, 7.72, 10.06], [5.46, 4.6, 6.72], [10.64, 10.44, 9.06], [10.03, 4.75, 7.25], [4.25, 1.71, 8.25], [8.65, 1.63, 2.31], [8.68, 5.87, 4.99], [1.08, 3.54, 5.0], [10.59, 10.66, 6.35], [6.7, 5.2, 0.36], [3.02, 5.23, 5.77], [8.28, 9.98, 4.13], [3.96, 9.96, 7.9], [4.69, 7.45, 7.12], [8.56, 8.59, 7.8], [7.25, 7.87, 1.65], [5.65, 9.29, 3.85], [9.92, 8.37, 5.55], [2.26, 5.83, 3.46], [0.78, 2.13, 10.4], [1.98, 0.18, 9.25], [6.87, 10.66, 1.6], [4.47, 8.95, 0.86], [1.06, 8.05, 3.75], [2.76, 4.0, 8.05], [8.09, 4.42, 9.04], [5.51, 8.59, 9.59], [1.25, 0.49, 4.21], [10.24, 0.66, 0.79], [10.56, 7.35, 8.58], [1.79, 7.52, 1.14], [8.04, 10.25, 10.45], [6.18, 5.46, 4.12], [8.25, 4.5, 2.44], [7.54, 6.31, 6.98], [1.81, 6.45, 7.46], [4.72, 6.4, 1.92], [4.81, 10.92, 10.32], [8.96, 1.78, 9.55], [1.75, 9.08, 6.1], [0.26, 2.95, 2.05], [0.49, 4.89, 9.14], [9.76, 3.92, 11.06], [3.01, 3.34, 2.4], [1.45, 4.66, 0.39], [3.72, 7.75, 4.58], [10.73, 9.25, 0.17], [10.72, 6.65, 0.08], [7.73, 3.25, 5.31], [0.11, 6.05, 5.45], [9.92, 1.73, 4.51], [4.05, 10.98, 5.31], [6.52, 9.26, 6.56], [9.96, 6.87, 2.87], [2.86, 9.66, 2.82], [10.83, 10.08, 2.77], [3.64, 2.57, 4.89], [1.63, 8.73, 9.02], [1.99, 0.9, 6.89], [7.01, 2.48, 0.56]], "Te": [[3.53, 10.67, 1.44], [10.12, 5.35, 3.97], [5.21, 0.17, 8.53], [7.27, 2.89, 2.4], [6.71, 10.77, 3.49], [9.05, 2.13, 6.09], [6.44, 4.3, 9.89], [10.82, 4.93, 1.03]], "Ti": [[6.86, 4.96, 5.69], [2.72, 1.03, 5.27]], "Zr": [[1.08, 10.29, 7.72], [8.6, 9.83, 6.17], [0.32, 9.74, 4.66], [2.0, 7.08, 5.37], [6.61, 6.12, 2.18], [10.02, 3.49, 9.1], [4.65, 9.12, 5.78], [1.16, 6.68, 9.6], [8.41, 0.95, 0.07], [3.5, 8.86, 9.85], [0.61, 11.09, 10.74], [0.06, 8.18, 1.83], [3.26, 7.54, 2.5], [6.6, 9.01, 0.18], [0.97, 4.51, 7.01], [2.23, 2.17, 8.83], [9.54, 6.76, 6.85], [6.62, 7.7, 8.17], [10.89, 1.17, 2.73], [9.52, 8.72, 9.74], [3.98, 5.63, 7.74]]}}, "density": {"method": "The volume that VASP's r²SCAN+rVV10 gave after the learned potential's quench.", "known_error": "It was 4% from the measured density (root mean square) in 45 oxide glasses and dense films.", "g_per_cm3": 5.15}, "thermal_conductivity": {"method": "Calculated by the harmonic theory of Allen and Feldman, in r²SCAN+rVV10 without spin, by our plane-wave PAW DFT code. That relaxed the cell's atoms again at its volume, to 0.003 eV/Å, and found its force constants by perturbation theory, at 500 eV and Γ. They were interpolated to 4×4×4 wavevectors, with the long-ranged forces of the Born charges. A mode's diffusivity sums its couplings to the others by the heat flux, and we gave that sum's delta function a Gaussian's standard deviation of 1.1 meV, which is four spacings of the lower half of the modes. The modes have Bose–Einstein statistics, and the structure is frozen at every temperature. Anharmonicity, the long free paths of sound waves, any electrons' heat and a film's interfaces are left out.", "known_error": "It usually reads low, and it failed its check on films. For about 55 bulk oxide glasses at room temperature, it gave a median 0.8 of the measured value, and 0.65 to 1.1 for eight in ten. About a quarter of those were measured as diffusivities, which we multiplied by our own heat capacities. For 19 oxide and nitride films the median was 0.8 too, but that range was 0.5 to 1.6, and it predicted the changes between one laboratory's films no better than assuming none. In–Zn and In–Ga–Zn oxides read 0.45 to 0.75, and no oxide of Hf or Zr could be checked. Other temperatures are nearly unchecked, and the cold values can be much lower still, as Si₃N₄'s was at 100 K.", "at_300_k_w_per_m_k": 0.747, "along_x_y_and_z_at_300_k_w_per_m_k": [0.652, 0.763, 0.827], "by_temperature_w_per_m_k": {"100 K": 0.368, "150 K": 0.514, "200 K": 0.619, "250 K": 0.694, "300 K": 0.747, "400 K": 0.814, "500 K": 0.852, "600 K": 0.874}}, "dielectric_response": {"method": "Perturbation theory in r²SCAN+rVV10 by our DFT code, on a shifted 2×2×2 mesh, with the ions' part from the harmonic modes at Γ. One soft mode can dominate that part in a cell.", "known_error": "These weren't themselves checked against measurements. In 356 oxide cells both constants were a median 2% above those of a method in VASP, whose static constant erred by about 25% against measured oxides. That one was 1.6 to 1.8 times too high for five of nine films with much La or Zr, and only 0.4 to 0.6 of the four highest measured constants, those of Nb₂O₅, SrTa₂O₆, LaLuO₃ and a bismuth borate.", "electronic_dielectric_constant": 4.47, "static_dielectric_constant": 19.5, "mean_born_charges_e": {"Nb": 5.75, "O": -2.38, "Te": 3.68, "Ti": 4.66, "Zr": 5.22}}, "run_times": ["r²SCAN+rVV10 relaxation, perturbation theory with a field and Allen–Feldman sums in our DFT code (100 atoms): 606 s on 16 vCPUs (AMD EPYC)."]}